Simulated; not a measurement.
{"formula": "TiSnO4", "space_group": "I-4m2", "property": "Seebeck coefficient against doping and temperature", "of": {"carriers": "electrons"}, "method": {"name": "Boltzmann equation at a constant relaxation time, on HSE06's bands with spin–orbit coupling, as our own script fitted them to its levels and r²SCAN's", "program": "The DFT code and BoltzTraP2 26.3.1", "known_error": "In our only tests with gaps over 1 eV in r²SCAN, on three oxides and TiCoSb, whose gaps reach 2.2 eV, it fell short of all 14 measured coefficients, typically by a third."}, "notes": ["BoltzTraP2 interpolated the bands from 176 k-points that symmetry leaves distinct, and misses further points near the edges by about 1 meV.", "Each mass is that of one parabolic band with as many electrons and the same conductivity or Seebeck coefficient.", "While one sign of carrier conducts, the coefficient depends on how the relaxation time changes with energy, and not on its length. The second set of values has scattering in proportion to the density of states, which in doped crystals missed measurements by more, nearly always falling short, and sometimes had the wrong sign.", "The highest power factor is sought among the dopings of 10¹⁷ to 10²¹ per cm³ that give the coefficient the carriers' own sign, and leave the Fermi level within 0.5 eV of the gap.", "Doping only moves the Fermi level in the static crystal's bands, which is crude at 10²¹ per cm³. Phonon drag and polarons are left out, and whether the crystal can be so doped or so heated isn't calculated.", "The remaining notes are on the crystal's structure and ground state.", "The gap in r²SCAN is typically 20 to 30% too narrow, by our tests."], "caution": "Some of these results are doubtful; see the notes after them.", "values": {"net_doping_per_cm3": [1e+18, 1e+19, 1e+20, 1e+21], "seebeck_coefficient_microvolt_per_K": {"300 K": [-602, -403, -205, -41], "600 K": [-661, -462, -264, -79], "900 K": [-696, -498, -300, -109]}, "seebeck_coefficient_with_scattering_by_density_of_states_microvolt_per_K": {"300 K": [-595, -397, -200, -34], "600 K": [-652, -454, -256, -67], "900 K": [-683, -485, -286, -90]}, "seebeck_coefficient_by_axis_microvolt_per_K": {"a": {"300 K": [-602, -403, -205, -41], "600 K": [-661, -462, -264, -79], "900 K": [-696, -498, -300, -109]}, "c": {"300 K": [-526, -331, -166, -126], "600 K": [-943, -798, -632, -521], "900 K": [-1188, -993, -790, -526]}}, "conductivity_over_relaxation_time_1e18_per_ohm_m_s": {"300 K": [0.026, 0.26, 2.6, 23], "600 K": [0.025, 0.25, 2.5, 23], "900 K": [0.024, 0.24, 2.3, 21]}, "conductivity_over_relaxation_time_by_axis_1e18_per_ohm_m_s": {"a": {"300 K": [0.039, 0.39, 3.9, 35], "600 K": [0.038, 0.37, 3.7, 34], "900 K": [0.035, 0.35, 3.5, 32]}, "c": {"300 K": [1.4e-06, 1.3e-05, 9.3e-05, 0.0015], "600 K": [1.8e-06, 1.9e-05, 0.00021, 0.0071], "900 K": [1.7e-05, 0.00017, 0.0019, 0.049]}}, "fermi_level_above_the_conduction_band_bottom_eV": {"300 K": [-0.13, -0.07, 0.0, 0.17], "600 K": [-0.29, -0.17, -0.05, 0.16], "900 K": [-0.48, -0.3, -0.11, 0.14]}, "conductivity_mass_in_electron_masses": {"300 K": [1.1, 1.1, 1.1, 1.2], "600 K": [1.1, 1.1, 1.1, 1.2], "900 K": [1.2, 1.2, 1.2, 1.3]}, "seebeck_mass_in_electron_masses": {"300 K": [2.3, 2.3, 2.2, 1.4], "600 K": [1.8, 1.8, 1.8, 1.4], "900 K": [1.6, 1.6, 1.6, 1.3]}, "highest_power_factor_over_relaxation_time_1e10_W_per_m_K2_s": {"300 K": 11, "600 K": 21, "900 K": 30}, "doping_at_that_power_factor_per_cm3": {"300 K": 2e+20, "600 K": 3e+20, "900 K": 4e+20}, "seebeck_coefficient_at_that_power_factor_microvolt_per_K": {"300 K": -170, "600 K": -173, "900 K": -173}, "gap_of_these_bands_eV": 3.95}, "structure": {"cell": {"a": 3.853, "c": 10.197}, "sites": [["Ti", "2a", 0, 0, 0], ["Sn", "2c", 0, 0.5, 0.25], ["O", "4e", 0, 0, 0.1954], ["O", "4f", 0, 0.5, 0.0424]], "relaxed_in": "r²SCAN", "starting_structure": "a calculated one from the Alexandria database"}, "ground_state": {"method": "r²SCAN", "program": "dft", "energy_above_hull_meV_per_atom": 82, "magnetic_order": "none"}, "notes_on_the_results": {"notes": ["The bands are r²SCAN's, corrected by a fit to HSE06's own levels at 60 k-points. Near the edges the fit misses a point that is left out of it by about 2 meV, on average.", "The bands have a gap of 3.95 eV, against a gap of 2.77 eV in r²SCAN with spin–orbit coupling.", "Within 0.3 eV of their bottom, the conduction bands have minima at Γ (one valley).", "The values without an axis are for grains of all orientations side by side. It can conduct under 5% as well along c as it does at best, so the coefficient there is of little use.", "The remaining notes are on the crystal's structure and ground state.", "Another structure of this formula, one from the Materials Project in space group Cmmm, lies 56 meV per atom below the crystal."]}, "run_times": {"this_property": ["r²SCAN+SOC single point with band energies, 4 runs (6 atoms, 147 k-points): from 9 s (bands at 10 k-points) to 17 s (bands at 60 k-points) on 4 vCPUs (AMD EPYC), summing to 53 s.", "r²SCAN+SOC single point with band energies (6 atoms, 147 k-points, bands at 112 k-points): 10 s on 16 vCPUs (AMD EPYC).", "Gaussian-process model of a hybrid's correction to the bands, 3 runs: 2 s each on 4 vCPUs (AMD EPYC), summing to 6 s.", "HSE06+SOC single point with band energies, 2 runs (6 atoms, 75 k-points, light settings): 35 s (bands at 20 k-points) and 42 s (bands at 28 k-points) on 16 vCPUs (AMD EPYC).", "BoltzTraP2, band interpolation and Boltzmann transport (6 atoms, 12 bands, 176 irreducible k-points): 8 s on 4 vCPUs (AMD EPYC).", "BoltzTraP2, band interpolation and search for valleys (6 atoms, 12 bands, 176 irreducible k-points): 4 s on 4 vCPUs (AMD EPYC).", "Together these used 28 vCPU-minutes."]}}